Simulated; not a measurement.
{"formula": "RbNa2MoF6", "space_group": "Pnnm", "property": "refractive index and optical absorption", "method": {"name": "r²SCAN+U by independent particles, moved to HSE06's gap, without excitons, local fields, phonons or spin–orbit coupling", "program": "dft", "known_error": "We have no test on magnets, and in our tests on 54 other crystals with direct gaps over 1.2 eV, it missed the refractive index measured below the gap by 3% on average."}, "notes": ["In a magnet one shift for all transitions is crude, and those within an ion's own shell, which colour many such crystals, are missing.", "The onsets share the error of HSE06's gap. In our one test on a magnet of a 4d or 5d metal HSE06's gap was about 2 eV wider than the measured one, and in 44 magnetic insulators of 3d metals it missed by 0.7 eV on average.", "The remaining notes are on the crystal's structure and ground state.", "The gap in r²SCAN+U may be too narrow, but a U on Mo or W can also open a gap in a crystal that is really a metal.", "r²SCAN+U can choose the wrong magnetic order, or give one to a crystal that really has none."], "caution": "Some of these results are doubtful; see the notes after them.", "values": {"refractive_index_at_long_wavelengths": 1.47, "electronic_permittivity": 2.16, "refractive_index_at_589_nm": 1.48, "refractive_index_at_589_nm_by_polarisation": {"along a": 1.48, "along b": 1.48, "along c": 1.47}, "birefringence_at_long_wavelengths": 0.011, "birefringence_at_589_nm": 0.012, "abbe_number": 64, "onset_of_direct_absorption_at_1_per_μm_eV": 7.16, "onset_above_band_gap_eV": 3.35, "onset_of_direct_absorption_at_10_per_μm_eV": 8.2, "direct_absorption_at_589_nm_per_μm": 0, "efficiency_of_an_ideal_solar_cell_0.5_μm_thick_by_direct_absorption_percent": 0.0}, "structure": {"cell": {"a": 5.927, "b": 6.304, "c": 8.422}, "sites": [["Rb", "2a", 0, 0, 0], ["Na", "4f", 0, 0.5, 0.211], ["Mo", "2b", 0, 0, 0.5], ["F", "4g", 0.1873, 0.3654, 0], ["F", "8h", 0.1406, 0.1999, 0.3294]], "relaxed_in": "r²SCAN+U (U = 2.7 eV on Mo)", "starting_structure": "a calculated one from the Alexandria database"}, "ground_state": {"method": "r²SCAN+U", "program": "dft", "energy_above_hull_meV_per_atom": 52, "magnetic_order": "ferromagnetic", "kind_of_order_is_decided_in_this_method": false}, "notes_on_the_results": {"notes": ["Every transition is moved up by 0.04 eV, which makes the least direct gap 3.94 eV, as in HSE06. The band gap in HSE06 is 3.81 eV, and without a phonon or the flip of a spin nothing is absorbed between the two.", "The transition across r²SCAN+U's least direct gap, at Γ, is forbidden or nearly so: its Kane energy 2|p|²/m is under 0.01 eV. No transition at that point up to 3.0 eV higher has a mean Kane energy of 1 eV.", "Direct absorption that is under 1 per μm, but can still matter in a thick piece, begins at the least direct gap of 3.94 eV.", "Some polarisation reaches 1 per μm at 6.13 eV, but from 6.18 to 7.12 eV none does, and only at 7.32 eV do they all. By axis, it is first reached at 7.32 eV along a, 6.13 eV along b and 7.12 eV along c. In between, the strongest absorption falls back to 0.04 per μm, at 6.45 eV.", "Up to 11 eV, the mean ε₂, smoothed by 0.1 eV, has peaks of 2.8 at 8.9 eV and 2.2 at 9.9 eV.", "A weaker band lies below the main absorption, and the onset at 1 per μm may be either's.", "The remaining notes are on the crystal's structure and ground state.", "The crystal's relaxation moved far from the starting structure.", "The crystal's relaxation began in space group P2_1/c with 20 atoms in the primitive cell, and ended within 0.03 Å of the higher symmetry of space group Pnnm.", "The magnetic order is undecided, since the lowest states are too close to rank with confidence."]}, "run_times": {"this_property": ["HSE06 single point with band energies (20 atoms, 24 k-points, bands at 4 k-points, spin-polarised): 80 s on 16 vCPUs (Intel Xeon).", "PBEsol+U single point (20 atoms, 8 k-points, spin-polarised): 11 s on 4 vCPUs (Intel Xeon).", "HSE06 single point (20 atoms, 24 k-points, spin-polarised): 25 s on 16 vCPUs (Intel Xeon).", "r²SCAN+U single point with independent-particle optics (20 atoms, 120 k-points, 60-point k-mesh for the optics, 161 bands, k·p interpolation between the k-points, spin-polarised): 26 s on 16 vCPUs (AMD EPYC).", "r²SCAN+U single point with independent-particle optics (20 atoms, 120 k-points, 1 k-point for the optics, 47 empty bands, spin-polarised): 78 s on 16 vCPUs (Intel Xeon).", "Together these used 56 vCPU-minutes."]}}